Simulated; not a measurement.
{"formula": "Sm2Ta2O7Cl2", "space_group": "C2/m", "property": "band gap under pressure", "method": {"name": "r²SCAN, from cells of slightly less and more volume with the shape and atoms relaxed, at 0 K", "program": "our DFT code", "known_error": "In our tests of r²SCAN on nine mostly stiff crystals without moments, the gap's dE/d ln V was on average 1.0 eV from the measured one and its dE/dP 7 meV per GPa, though a soft crystal's error per GPa can be many times that; none of those tests used our PAW files with 4f in the core."}, "notes": ["With 4f held in the core, the band edges are those of the other electrons, and the real crystal may have a 4f level between them.", "The slopes leave out spin–orbit coupling, which can change them.", "The remaining notes are on the crystal's structure and ground state.", "Sm is calculated as trivalent, with its 4f electrons held in the core, so their moment and levels are left out. Its PAW file is pslibrary's, regenerated with an added f projector that was set by agreement with VASP.", "Sm's empty 4f level may really lie below the conduction band, and narrow the gap.", "The gap in r²SCAN is usually too narrow, unless a real 4f level lies inside it.", "The ground state's values with spin–orbit coupling are our DFT code's without it, plus the changes that VASP finds in r²SCAN, since our DFT code can't add it with our PAW files that hold 4f electrons in the core."], "caution": "Some of these results are doubtful; see the notes after them.", "structure": {"cell": {"a": 15.309, "b": 3.902, "c": 6.87, "beta": 113.84}, "sites": [["Sm", "4i", 0.3071, 0, 0.3369], ["Ta", "4i", 0.0348, 0, 0.2994], ["O", "2a", 0, 0, 0], ["O", "4i", 0.0819, 0, 0.6547], ["O", "4i", 0.1761, 0, 0.4333], ["O", "4i", 0.4532, 0, 0.6592], ["Cl", "4i", 0.3211, 0, 0.9342]], "relaxed_in": "r²SCAN", "starting_structure": "a calculated one from the Materials Project"}, "values": {"gap_slope_with_pressure_meV_per_GPa": null, "gap_slope_with_log_volume_eV": null, "least_direct_gap_slope_with_log_volume_eV": -3.09, "hydrostatic_bulk_modulus_GPa": 135}, "ground_state": {"method": "r²SCAN", "program": "our DFT code", "energy_above_hull_meV_per_atom": 0, "band_gap_eV": 3.72, "band_gap_with_spin_orbit_eV": 3.65, "magnetic_order_without_4f_moments": "none"}, "notes_on_the_results": {"notes": ["With 2% less and more volume (steps of 0.02 in ln V), and the shape and atoms relaxed, the pressure changes by +2.85 and −2.57 GPa, which is a bulk modulus of 135 GPa. Each 1% of volume changes a by 0.54%, b by 0.22% and c by 0.14%, and the angles too.", "The r²SCAN gap changes by +77 meV when squeezed and by −96 meV when stretched. Those make no single slope, as the top of the valence bands moves to another k-point when squeezed. The squeezed side alone gives a dE/d ln V of −3.83 eV and the stretched side −4.82, and neither counts as a result.", "The least direct gap changes by +63 meV when squeezed and by −60 meV when stretched, so its dE/d ln V is −3.09 eV and its dE/dP is 22.8 meV per GPa."]}, "run_times": {"this_property": ["Our DFT code, r²SCAN relaxation in a fixed cell, 7 runs (13 atoms, 192 k-points): from 12 s (4 steps) to 22 s (5 steps) on 16 vCPUs (AMD EPYC), summing to 2.1 min.", "Our DFT code, r²SCAN single point with band energies, 3 runs (13 atoms, 48 k-points, bands at 63 k-points): 15 to 16 s each on 4 vCPUs (AMD EPYC), summing to 46 s.", "Together these used 36 vCPU-minutes."]}}